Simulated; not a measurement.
{"film": "amorphous In–Zn oxide (In:Zn = 1:5)", "defect": "an oxygen vacancy", "method": "Plane-wave PAW DFT in VASP 6.6.1, with the potentials In_d, Ga_d_GW, Zn, O and H, at 450 eV, in a periodic amorphous cell of about 72 metal atoms, made self-consistent at the one k-point (¼, ¼, ¼). Each run begins with a rough one in PBEsol, which in a charged cell gives a BRMIX warning, as it starts from neutral atoms. Every run is a single point at a structure that r²SCAN relaxed in our DFT code, in a cell that a learned potential had quenched. A defect's structure is a minimum from a search about one site. It needn't be the lowest there, nor its charge the stable one. The cell has one defect for about 100 O, and a uniform background cancels any charge. Its O are matched to the perfect film's by the least movement, which also names any vacant site, and a distance from the defect is from the nearest of that site and its H. r²SCAN and LAK are meta-GGAs, and HSE06 is a screened hybrid. A quadrupole coupling, as NMR sees it, is C_Q = eQV_zz/h, where V_zz is the largest principal value in size of the electric field gradient at the nucleus, with the atoms at rest and no spin. η is that tensor's asymmetry, from 0 to 1, and near 1 the sign of C_Q means little. Q is 2.85783 for ²H, −25.58 for ¹⁷O, 772 for ¹¹⁵In, 107 for ⁷¹Ga and 122 for ⁶⁷Zn, in mb (Pyykkö, Mol. Phys. 116, 1328, 2018), the last good to 8%. The cores are frozen, so their polarisation is left out. The atoms described are any H, any hydroxyl's O, the nearest metal to any H on metal and, where electrons are trapped, the nearby metal or pair of metals whose spheres gain most s electrons in r²SCAN. Beside an H, those must also match the metals that hold the electrons in our DFT code. If that leaves no O or no metal, the most changed one is added, which is that within 4 Å whose 1s level the defect moves most, up or down. In, Ga and Zn count as bonded to O within 2.65, 2.35 and 2.5 Å, and to H within 2.45, 2.2 and 2.25, and H to O within 1.3.", "film's_making": "The film is modelled by 6 cubic, periodic and stoichiometric cells of 150 atoms, with no surface and no hydrogen of their own. A learned potential cooled each from a melt, at 30 K/ps from 1,900 to 700 K, at no pressure. Most compositions were cooled more slowly, but those like this one then tend to crystallise. 2 more of this film's cells were dropped for beginning to crystallise. r²SCAN relaxed the cells to zero pressure, though a cube keeps a shear stress of about 1 GPa, and aged them: it put a vacancy (neutral, and +2) or a proton at each O, or a hydride beside each metal atom, relaxed, undid that and relaxed again, and kept any form that was over 0.04 eV lower with no O–O or metal–metal bond. A wider search can still find lower ones. A sputtered or ALD film isn't made so, and its structure may differ.", "known_errors": "Against PySCF's r²SCAN with all electrons in 11 small molecules, the gradients at In, Ga and Zn were on average 10 to 12% too small with the usual potentials, and 2 to 4% with semicore ones, which free the next s and p shells. With either they were about 4% too small at O, and 3% too large at H. In four cells of amorphous InGaZnO₄, semicore potentials raised In's by 10%, Ga's by 9% and Zn's by 4%. No value here is corrected for that. In five defects' cells with the usual potentials, a cutoff of 600 eV or four k-points moved an element's in r²SCAN by under 1% on average. No larger cell was tried, and no second code has repeated a film.", "lab_check": "Against seven measured couplings of Zn, Ga and O in crystalline oxides and hydroxides, r²SCAN's median miss was 20%, which misses our bar of 15%, LAK's 20% and HSE06's 18%. r²SCAN's were 20 to 26% too small at three Ga, 43% at the one Zn, and up to 17% too large at three O. With semicore potentials, which we tried afterwards, its median miss was 18%. We found none at In or H, or in a film.", "series": "Quadrupole couplings: oxygen vacancies in amorphous In–Zn oxide (In:Zn = 1:5)", "cell": {"name": "cell 3, site 128", "atoms_with_no_defect": "In12 Zn60 O78", "side_Å": 12.24, "film's_density_g/cm³": 5.92}, "charge": "0", "metals_about_the_vacant_site_in_the_perfect_film": "In2Zn2", "atoms_within_4_Å_of_the_defect_or_described_below,_by_their_numbers_in_this_cell,_xyz_in_Å": "the vacant site: 0.00 0.00 0.00; In 11: -1.70 -0.01 -0.12; Zn 31: 0.57 1.83 0.03; Zn 48: 0.06 -1.48 1.44; O 112: 1.15 1.36 1.85; In 2: 2.40 -0.35 -1.54; O 86: -2.08 1.28 1.59; O 107: 2.28 1.62 -0.87; O 80: 0.87 -1.70 -2.27; O 105: -0.07 2.17 -2.04; O 100: -2.09 -0.12 -2.24; O 145: 2.85 -1.26 0.33; Zn 44: 2.51 -0.19 2.00; O 118: 0.45 -3.23 0.63; O 99: -1.67 -1.83 2.24; Zn 41: -0.08 -3.11 -1.26; Zn 19: -0.50 1.92 2.70; O 87: 1.26 -1.32 3.04; Zn 25: -0.81 -1.15 -3.30; O 72: 0.13 3.72 0.37; Zn 40: -2.30 -0.13 3.00; O 135: -3.66 -1.02 0.12; Zn 56: -1.47 1.53 -3.20; O 76: -2.10 -3.17 -0.92", "about_this_form": ["In r²SCAN this form's highest filled level lies over the conduction edge or within 0.3 eV of it, so in a larger cell the band may take its electrons."], "nuclei": [{"nucleus": "¹⁷O of atom 86", "is": "the most changed O within 4 Å", "neighbours_(and_how_many_O_each_metal_has)": "Zn at 1.96 Å (4 O), Zn at 2.01 Å (4 O), Zn at 2.04 Å (4 O), In at 2.17 Å (3 O)", "from_the_defect_Å": 2.91, "in_the_perfect_film": "Zn at 1.99 Å (4 O), Zn at 2.00 Å (4 O), Zn at 2.06 Å (4 O), In at 2.08 Å (5 O)", "moved_from_there_Å": 0.1, "in_the_perfect_film_in_r²SCAN": {"C_Q_MHz": -2.52, "η": 0.47}, "C_Q_MHz": {"r²SCAN": -0.9, "LAK": -0.86, "HSE06": -0.86}, "η": {"r²SCAN": 0.39, "LAK": 0.42, "HSE06": 0.42}}, {"nucleus": "¹¹⁵In of atom 11", "is": "a metal with a share of the trapped electrons", "neighbours": "O at 2.16, 2.17 and 2.21 Å; nearest metal Zn at 2.77 Å", "from_the_defect_Å": 1.7, "in_the_perfect_film": "O at 2.08, 2.11, 2.16, 2.23 and 2.28 Å; nearest metal Zn at 2.70 Å", "moved_from_there_Å": 0.63, "s_electrons_gained_in_r²SCAN": 0.17, "in_the_perfect_film_in_r²SCAN": {"C_Q_MHz": 350, "η": 0.67}, "C_Q_MHz": {"r²SCAN": 331, "LAK": 332, "HSE06": 356}, "η": {"r²SCAN": 0.34, "LAK": 0.38, "HSE06": 0.35}}, {"nucleus": "⁶⁷Zn of atom 48", "is": "a metal with a share of the trapped electrons", "neighbours": "O at 1.95, 1.96 and 2.01 Å; nearest metal In at 2.77 Å", "from_the_defect_Å": 2.07, "in_the_perfect_film": "O at 1.98, 1.98, 1.99 and 2.00 Å; nearest metal Zn at 2.94 Å", "moved_from_there_Å": 0.21, "s_electrons_gained_in_r²SCAN": 0.05, "in_the_perfect_film_in_r²SCAN": {"C_Q_MHz": 6.4, "η": 0.91}, "C_Q_MHz": {"r²SCAN": 13.1, "LAK": 12.2, "HSE06": 12.4}, "η": {"r²SCAN": 0.38, "LAK": 0.39, "HSE06": 0.4}}], "other_atoms_within_4_Å": {"columns": "the atom (and its neighbours), its distance from the defect in Å, C_Q in MHz in the perfect film in r²SCAN, the same here in r²SCAN, LAK and HSE06, and η here in r²SCAN", "rows": ["Zn 31 (4 O) 1.92 19.8 21.9 22.0 21.8 0.13", "O 112 (Zn4) 2.57 3.00 1.96 1.87 1.99 0.83", "In 2 (5 O) 2.87 246 246 243 256 0.30", "O 107 (In2Zn2) 2.93 -2.13 -2.66 -2.57 -2.71 0.85", "O 80 (InZn3) 2.96 -2.67 -3.28 -3.12 -3.49 0.71", "O 105 (InZn3, was InZn2) 2.98 2.55 -1.29 -1.25 -1.39 0.90", "O 100 (InZn3) 3.07 -2.19 -1.60 -1.49 -1.75 0.75", "O 145 (InZn3) 3.13 2.46 1.91 1.85 1.98 0.35", "Zn 44 (4 O) 3.21 30.4 16.2 16.6 16.6 0.76", "O 118 (Zn4) 3.32 1.57 -1.48 -1.41 -1.48 0.81", "O 99 (Zn4) 3.34 -2.16 -2.07 -2.00 -2.10 0.53", "Zn 41 (4 O) 3.35 16.0 15.8 16.2 16.1 0.04", "Zn 19 (4 O) 3.35 -21.1 14.5 14.8 14.8 0.56", "O 87 (Zn4) 3.55 -0.88 -2.81 -2.69 -2.89 0.30", "Zn 25 (4 O) 3.59 10.6 -8.4 -8.5 -8.6 0.93", "O 72 (InZn3) 3.74 2.55 2.61 2.55 2.67 0.10", "Zn 40 (4 O) 3.78 -10.6 -13.8 -14.0 -14.2 0.31", "O 135 (InZn3) 3.80 2.63 2.62 2.48 2.72 0.75", "Zn 56 (4 O) 3.84 20.1 15.0 15.3 15.4 0.68", "O 76 (InZn3) 3.91 1.66 1.43 1.45 1.34 0.53"]}, "run_times": ["r²SCAN ground state, with core levels and field gradients, in VASP, 2 runs (149 to 150 atoms): 260 to 383 s each on 16 vCPUs (AMD EPYC).", "LAK ground state, with core levels and field gradients, in VASP (149 atoms): 376 s on 16 vCPUs (AMD EPYC).", "HSE06 ground state, with core levels and field gradients, in VASP (149 atoms): 2,772 s on 16 vCPUs (AMD EPYC)."]}